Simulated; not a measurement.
{"formula": "Ca2MgAsP", "space_group": "Cmc2_1", "property": "spin–orbit splittings at the band edges", "method": {"name": "r²SCAN with spin–orbit coupling", "program": "dft", "known_error": "In our tests on 11 semiconductors with no atom heavier than tellurium, r²SCAN's split-off energies were typically 5% under the measured ones (in Carrier and Wei, arXiv:cond-mat/0403409), while its gaps are usually too narrow, and its spin splittings have had only one test against measurement (Sakano et al., arXiv:1205.3005)."}, "notes": ["The bands, and so the gap, were made self-consistent with spin–orbit coupling, with no atom moved.", "Coordinates of k are in the reciprocal axes of the conventional cell.", "The remaining notes are on the crystal's structure and ground state.", "The gap in r²SCAN is typically 20 to 30% too narrow, by our tests."], "values": {"r²SCAN_gap_without_the_coupling_eV": 1.7, "r²SCAN_gap_with_the_coupling_eV": 1.65, "valence_top_at": "near k = (0.03, 0, 0)", "conduction_bottom_at": "zone-boundary point k = (0, 1, 0)", "valence_split_off_energy_eV": 0.15, "valence_spin_splitting_meV": 41, "valence_spin_splitting_coefficient_α_eV_Å": 0.6, "conduction_spin_splitting_meV": 0, "conduction_spin_splitting_coefficient_α_eV_Å": "under 0.05"}, "structure": {"cell": {"a": 4.219, "b": 15.943, "c": 7.286}, "sites": [["Ca", "4a", 0, 0.0388, 0], ["Ca", "4a", 0, 0.2051, 0.35], ["Mg", "4a", 0, 0.4016, 0.1576], ["As", "4a", 0, 0.4375, 0.7951], ["P", "4a", 0, 0.1755, 0.7465]], "relaxed_in": "r²SCAN", "starting_structure": "a calculated one from the Open Quantum Materials Database"}, "ground_state": {"method": "r²SCAN", "program": "dft", "energy_above_hull_meV_per_atom": 0, "magnetic_order": "none"}, "notes_on_the_results": {"notes": ["Without the coupling, the valence edge at Γ has three levels within 67 meV. With it, the second pair of levels there lies 60 meV lower than the first, and the third 189 meV lower. That fits one threefold level which the crystal field has split, with a split-off energy of 150 meV, though the levels' orbitals weren't examined.", "Without the coupling, the conduction edge isn't a threefold level that lies clear of the other bands, so it gets no split-off energy.", "Spins at the valence edge: the band's two branches lie 41 meV apart. The edge lies 0.041 Å⁻¹ from Γ, where time reversal makes them meet, and 8.3 meV higher than the band there. Near Γ they part by 2αk, with a linear coefficient α of 0.60 eV Å along [1 0 0], 0.08 along [0 1 0], and next to nothing at right angles to both. The spins keep mostly to one axis, along [0 1 0]. Their component along it makes up 99% of their squared length, with each direction of k weighted by its splitting squared. Rashba's pattern makes up 41% of the spins' squared length, with the same weights.", "Spins at the conduction edge: the band's two branches lie within 1 meV of each other. Near the zone-boundary point k = (0, 1, 0) they have no splitting that is linear in k, or one with a coefficient under 0.05 eV Å."]}, "run_times": {"this_property": ["r²SCAN+SOC single point with band energies (10 atoms, 48 k-points, with a search for the band edges over many further k-points): 36 s on 16 vCPUs (AMD EPYC)."]}}